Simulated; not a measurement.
{"formula": "YOs2", "space_group": "P6_3/mmc", "property": "relaxed structure and ground state", "method": {"name": "rev-vdW-DF2", "program": "VASP 6.6.1", "in_general": "The crystal is relaxed with density functional theory in VASP, a plane-wave PAW code, using rev-vdW-DF2, a nonlocal van der Waals functional, with spin. DFT starts from a learned potential's guess (PET-MAD or PET-OMat) where that lies near the starting structure, and from the starting structure too where the guess goes far. A few collinear magnetic orders are tried wherever a moment survives, and the relaxation keeps the starting symmetry unless such an order lowers it. All this is at 0 K, for perfectly ordered crystals, without zero-point energy, spin–orbit coupling or a Hubbard U. VASP gives the energies, forces and stresses, and our own optimiser moves the atoms and the cell, with the stress corrected for the finite cutoff."}, "structure": {"cell": {"a": 5.292, "c": 8.838}, "sites": [["Y", "4f", "1/3", "2/3", 0.0656], ["Os", "2a", 0, 0, 0], ["Os", "6h", 0.8286, 0.6572, 0.25]], "relaxed_in": "rev-vdW-DF2", "starting_structure": "a calculated one from the Materials Project", "before_relaxation": {"space_group": "P6_3/mmc", "cell": {"a": 5.278, "c": 8.931}, "sites": [["Y", "4f", "1/3", "2/3", 0.0657], ["Os", "2a", 0, 0, 0], ["Os", "6h", 0.8288, 0.6576, 0.25]]}}, "values": {"volume_Å3_per_atom": 17.86, "density_g_per_cm3": 14.54, "formation_energy_eV_per_atom": -0.318, "band_gap_eV": 0.0, "magnetic_order": "none"}, "notes_on_the_results": {"notes": ["Relaxed YOs₂: space group P6_3/mmc, 12 atoms in the primitive cell, 17.86 Å³ per atom, 14.54 g/cm³", "Neighbours: Y has 12 Os (9 at 3.11 and 3 at 3.16 Å) and 4 Y (1 at 3.26 and 3 at 3.27 Å). Os1 has 6 Os at 2.71 Å and 6 Y at 3.11 Å [icosahedron]. Os2 has 6 Os (2 at 2.57, 2 at 2.71 and 2 at 2.72 Å) and 6 Y (4 at 3.11 and 2 at 3.16 Å) [icosahedron].", "Formation energy: −0.318 eV per atom, from hcp Y (space group P6_3/mmc) and hcp Os (space group P6_3/mmc).", "Magnetism: no moments. No lower state came from starting with parallel or opposed spins.", "Band gap (rev-vdW-DF2): none, so it is a metal. The density of states at the Fermi level, averaged over about 0.1 eV, is 1.14 per eV per atom."]}, "run_times": {"this_calculation": ["VASP, rev-vdW-DF2 single point, 10 runs (12 atoms): from 58 s (144 k-points, light settings) to 4.0 min (144 k-points, spin-polarised, light settings) on 16 vCPUs, summing to 22 min.", "The learned potential PET-OMat, finite-difference Hessian to precondition DFT's relaxation, 2 runs (12 atoms): 9 to 10 s each on 4 vCPUs (AMD EPYC).", "VASP, rev-vdW-DF2 relaxation, 2 runs (12 atoms): 7.8 min (320 k-points, 4 steps) and 8.9 min (144 k-points, 5 steps) on 16 vCPUs.", "VASP, rev-vdW-DF2 single point with band energies (12 atoms, 320 k-points, bands at 64 k-points): 3.1 min on 16 vCPUs (Intel Xeon).", "Together these used 11 vCPU-hours."]}}